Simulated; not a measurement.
{"formula": "Pd9AlSn2", "space_group": "P4/mmm", "property": "optical response and colour of a metal", "method": {"name": "r²SCAN", "program": "dft", "known_error": "In our tests on 21 metals, its reflectance near 633 nm missed the measured one by 4 percentage points in the median, but by 19 to 28 in copper, TiN and AuAl₂, and in an earlier test by 38 in VN."}, "notes": ["The spectrum is that of independent particles, without local fields or spin–orbit coupling. The free electrons' damping isn't calculated, but taken as 0.1 eV. The transitions between bands are smeared by 0.1 eV, and their lifetimes, which would smooth peaks and dips, are left out.", "A reflectance is a flat surface's at normal incidence, and the colour is that of its mirror reflection in daylight. They and ε are means over polarisations. The film is free-standing and has that mean ε, and the sunlight is AM1.5G. The sphere is far smaller than the wavelength, and a value for a range is a mean over photon energy.", "The lowest plasmon is taken as the first energy at which ε₁ rises through zero with an ε₂ under 2, or under 5 if that zero is sharp."], "values": {"unscreened_plasma_energy_of_free_electrons_eV": 3.51, "least_unscreened_plasma_energy_over_polarisations_eV": 3.36, "polarisation_of_plasmon_and_onset": "none, as they are those of the mean ε", "lowest_plasmon_eV": null, "interband_onset_eV": null, "reflectance_percent": {"450 nm": 63, "550 nm": 67, "633 nm": 65, "650 nm": 64}, "permittivity_at_633_nm": {"ε1": -5.8, "ε2": 33}, "interband_ε2": {"0.5 eV": 43, "0.75 eV": 31, "1 eV": 27, "1.25 eV": 43, "1.5 eV": 49, "2 eV": 33, "3 eV": 12, "5 eV": 5.2}, "plasmonic_quality_−ε1/ε2_at_633_nm": 0.17, "colour_CIELAB": {"L*": 85, "a*": -1, "b*": 2, "C*": 3}, "sunlight_absorbed_by_an_opaque_piece_percent": 37, "daylight_through_a_10_nm_film_percent": 15, "width_of_hyperbolic_range_eV": 0.0, "absorption_of_a_small_sphere_in_water_um2_per_um3": {"400 to 700 nm": 13, "700 to 1350 nm": 3.0}, "mean_interband_ε2_from_800_to_2500_nm": 37}, "structure": {"cell": {"a": 3.967, "c": 11.836}, "sites": [["Pd", "1a", 0, 0, 0], ["Pd", "2e", 0, 0.5, 0.5], ["Pd", "2g", 0, 0, 0.3299], ["Pd", "4i", 0, 0.5, 0.158], ["Al", "1c", 0.5, 0.5, 0], ["Sn", "2h", 0.5, 0.5, 0.3282]], "relaxed_in": "r²SCAN", "starting_structure": "a calculated one from the Alexandria database"}, "ground_state": {"method": "r²SCAN", "program": "dft", "energy_above_hull_meV_per_atom": 23, "magnetic_order": "none"}, "notes_on_the_results": {"notes": ["The free electrons' plasma energy is 3.51 eV (3.6 across c and 3.4 along c). The mean ε₁ first rises through zero at 0.67 eV, but with an ε₂ of 36 that is too damped to count as a plasmon. The mean ε has no plasmon up to 24 eV.", "Up to 8 eV, the mean ε₂ of the transitions between bands has a local peak of 52 at 1.4 eV. It is already over 1 at 0.3 eV, the lowest energy that is looked at, so no onset is given.", "The absorption of a small sphere of it in water has no strong, clear peak between 0.5 and 5 eV, but rises to 90 μm² per μm³ by 5 eV. The sphere's plasmon needs ε₁ near −3.5 and a small ε₂.", "From 7.36 eV to 7.50 eV, ε₁ is negative for one polarisation and positive for another, and that is the widest of several such stretches. But to count as hyperbolic it has to be larger in size than ε₂ in both, and no such range is 0.05 eV wide. Within that stretch it comes nearest at 7.48 eV, where ε is −0.03 + 3.6i across c and 0.03 + 3.7i along c."]}, "run_times": {"this_property": ["r²SCAN single point with independent-particle optics (12 atoms, 324 k-points, 162-point k-mesh for the optics, 200 bands, k·p interpolation between the k-points): 3.5 min on 4 vCPUs (AMD EPYC)."]}}